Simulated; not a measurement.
{"formula": "KTl2AgCl4", "space_group": "Imma", "property": "electric field gradients and quadrupole couplings", "method": {"name": "r²SCAN+rVV10", "program": "dft", "known_error": "In our tests on 74 crystals, 83 quadrupole couplings of various elements lay typically 10% from the measured ones, and within 25% four times in five, though small ones can be far off."}, "notes": ["The gradients are for atoms at rest. Vzz is the tensor's principal value of largest size. A coupling is the size of eQVzz/h, for the isotope's tabulated quadrupole moment Q (Stone, IAEA, INDC(NDS)-0833, 2021). A site's number counts its element's sites in the structure's order.", "Spin–orbit coupling is left out, which can move the gradients at and beside Tl. In our tests it moved some heavy elements' by next to nothing, and Bi's in Bi₂Se₃ by over half.", "We haven't compared a gradient at Tl1 and Tl2 with measurement, so the known error doesn't cover it.", "The remaining notes are on the crystal's structure and ground state.", "r²SCAN+rVV10 puts Cu's and Ag's filled d levels too high, so such a compound's gap is typically 1 to 2 eV too narrow, and can close.", "With spin–orbit coupling a gap in r²SCAN+rVV10 is usually too narrow, so it needn't be nearer the real one than the gap without."], "caution": "Some of these results are doubtful; see the notes after them.", "structure": {"cell": {"a": 8.601, "b": 8.652, "c": 12.155}, "sites": [["K", "4c", 0.25, 0.25, 0.25], ["Tl", "4a", 0, 0, 0], ["Tl", "4d", 0.25, 0.25, 0.75], ["Ag", "4b", 0, 0, 0.5], ["Cl", "8h", 0, 0.0079, 0.2711], ["Cl", "8i", 0.2214, 0.25, 0.4966]], "relaxed_in": "r²SCAN+rVV10", "starting_structure": "a calculated one from the Alexandria database"}, "values": {"sites": {"K": {"Vzz_1e21_V_per_m2": -1.29, "asymmetry": 0.77, "isotope": "39K", "quadrupole_coupling_size_MHz": 1.88, "highest_NQR_line_MHz": 1.03}, "Tl1": {"Vzz_1e21_V_per_m2": -3.31, "asymmetry": 0.79}, "Tl2": {"Vzz_1e21_V_per_m2": 4.46, "asymmetry": 0.89}, "Ag": {"Vzz_1e21_V_per_m2": 2.49, "asymmetry": 0.74}, "Cl1": {"Vzz_1e21_V_per_m2": 4.67, "asymmetry": 0.02, "Vzz_axis": "along c (towards a neighbouring Ag)", "isotope": "35Cl", "quadrupole_coupling_size_MHz": 9.23, "highest_NQR_line_MHz": 4.61}, "Cl2": {"Vzz_1e21_V_per_m2": -3.95, "asymmetry": 0.23, "Vzz_axis": "along c (along its bonds to K and Tl)", "isotope": "35Cl", "quadrupole_coupling_size_MHz": 7.8, "highest_NQR_line_MHz": 3.94}}}, "ground_state": {"method": "r²SCAN+rVV10", "program": "dft", "energy_above_hull_meV_per_atom": 56, "magnetic_order": "none"}, "notes_on_the_results": {"notes": ["By Löwdin's projections, Cl1's p orbital along the axis of Vzz holds 1.83 electrons, and the two across it 1.87 each on average; Cl2's p orbital along the axis of Vzz holds 1.88 electrons, and the two across it 1.84 each on average. These counts move charge from anions to cations, so they compare only between sites with like neighbours, and to about 0.03 electron. In our tests an imbalance of under 0.2 electron followed the gradient poorly.", "Where the asymmetry is near 1, Vzz's sign and axis say little.", "The remaining notes are on the crystal's structure and ground state.", "The crystal's relaxation began in space group C2/c with 16 atoms in the primitive cell, and ended within 0.03 Å of the higher symmetry of space group Imma."]}, "run_times": {"this_property": ["r²SCAN+rVV10 single point with electric field gradients (16 atoms, 108 k-points): 16 s on 16 vCPUs (Intel Xeon).", "r²SCAN+rVV10 single point (16 atoms, 108 k-points): 24 s on 16 vCPUs (Intel Xeon).", "Together these used 11 vCPU-minutes."]}}